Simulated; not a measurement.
{"formula": "YCuGe", "space_group": "P6_3/mmc", "property": "relaxed structure and formation energy", "method": {"name": "r²SCAN", "program": "dft", "known_error": "On alloys and other crystals with few anions or none in our tests, it missed measured formation enthalpies by 0.05 eV per atom and volumes by 1.5% on average. Its competing phases and elements may have used any of our builds. Put on one zero, their energies agreed within 0.13 meV per atom in nine of ten, but about one magnetic run in fifty ended in another state."}, "notes": ["The hull is built from a list of measured and predicted phases of these elements, in the same method. Most of those were relaxed by a learned potential and then loosely by DFT, which in a few left the potential's cell as it was.", "In our tests the cohesive energies of 22 transition metals missed by 0.4 eV per atom on average, and a compound carries its elements' errors in proportion.", "The states at the Fermi level are averaged over about 0.1 eV.", "The formation energy is relative to hcp Y (ferromagnetic in r²SCAN, unlike the real metal; the moments lower that metal by about 40 meV per Y atom), fcc Cu and diamond Ge."], "caution": "Some of these results are doubtful; see the notes after them.", "structure": {"cell": {"a": 4.181, "c": 7.581}, "sites": [["Y", "2a", 0, 0, 0], ["Cu", "2c", "1/3", "2/3", 0.25], ["Ge", "2d", "1/3", "2/3", 0.75]], "relaxed_in": "r²SCAN", "before_relaxation": {"source": "a calculated one from the Open Quantum Materials Database", "space_group": "Pnma", "cell": {"a": 7.081, "b": 4.253, "c": 7.474}, "sites": [["Y", "4c", 0.0011, 0.25, 0.2092], ["Cu", "4c", 0.1806, 0.25, 0.5751], ["Ge", "4c", 0.2793, 0.25, 0.9044]]}}, "values": {"formation_energy_eV_per_atom": -0.766, "energy_above_hull_meV_per_atom": 0, "cohesive_energy_eV_per_atom": 4.73, "band_gap_eV": 0.0, "states_at_fermi_level_per_eV_per_atom": 0.31, "unenhanced_sommerfeld_coefficient_mJ_per_K2_per_mol_of_atoms": 0.73, "density_g_per_cm3": 6.51, "volume_Å3_per_atom": 19.13, "magnetic_order": "none", "dimensions_of_bonding": 3, "is_polar": false, "nearest_neighbours_Å": {"Cu–Ge": 2.41, "Y–Cu": 3.07}, "neighbours": {"Y": "6 Cu at 3.07 Å and 6 Ge at 3.07 Å", "Cu": "3 Ge at 2.41 Å and 6 Y at 3.07 Å", "Ge": "3 Cu at 2.41 Å and 6 Y at 3.07 Å"}, "shortest_distances_of_other_pairs_Å": {"Y–Y": 3.79}, "lowest_mixture_of_other_formulas": [{"formula": "Y3Cu4Ge4", "space_group": "Immm", "share_of_atoms": 0.624, "formation_energy_eV_per_atom": -0.689, "structure_is_from": "the Materials Project"}, {"formula": "Y4Ge3", "space_group": "I-43d", "share_of_atoms": 0.248, "formation_energy_eV_per_atom": -1.013, "structure_is_by_analogy": true}, {"formula": "YCu5", "space_group": "P6/mmm", "share_of_atoms": 0.128, "formation_energy_eV_per_atom": -0.194, "structure_is_from": "the Materials Project"}], "energy_above_that_mixture_meV_per_atom": -60}, "notes_on_the_results": {"notes": ["DFT reaches this structure both by itself and after a learned potential has taken the relaxation's first steps. No distortion of lower symmetry was looked for, except any that an order of spins or orbitals brings, so the crystal may be unstable against one.", "The crystal's relaxation began in space group Pnma with 12 atoms in the primitive cell, and ended within 0.03 Å of the higher symmetry of space group P6_3/mmc.", "Learned potentials relaxed some other structures of this formula and put them higher, and DFT didn't calculate them, so one may still be lower. The nearest is in space group P-6m2, and is estimated to lie about 35 meV per atom higher.", "The relaxed crystal is itself among the listed phases, one built by analogy with a form of TbCuGe.", "No lower state came from starting with parallel spins."]}, "run_times": {"relaxation_and_ground_state": ["The learned potential PET-MAD, first guess at the structure, which DFT may not use (12 atoms): 18 s on 4 vCPUs (AMD EPYC).", "r²SCAN single point, 10 runs: from 7 s (6 atoms, 405 k-points, light settings) to 36 s (12 atoms, 54 k-points, spin-polarised) on 4 vCPUs (Intel Xeon), summing to 3.2 min.", "r²SCAN relaxation, 2 runs (12 atoms): 15 s (168 k-points, 6 steps) and 21 s (400 k-points, 4 steps) on 16 vCPUs (Intel Xeon).", "r²SCAN relaxation, 3 runs: from 12 s (6 atoms, 405 k-points, 4 steps) to 46 s (12 atoms, 72 k-points, 7 steps) on 4 vCPUs (Intel Xeon), summing to 75 s.", "r²SCAN single point with band energies (6 atoms, 600 k-points, bands at 168 k-points): 15 s on 4 vCPUs (Intel Xeon).", "Together these used 30 vCPU-minutes."]}}